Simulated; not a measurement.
{"series": "Two layers of MoSe₂, parallel", "what_changes": "the biaxial strain", "about": "These values are gathered from the members' own records, and the series may have further members that aren't given here. A pair of members is compared in the methods that have both. The methods disagree on it if two put it in opposite orders, each by more than any stated margin, and it's otherwise too close to tell if one is within that margin. Signs are counted likewise. A percentage is null where the mean size is within the margin. Agreement between methods doesn't show that they're right.", "quantities": [{"quantity": "the size of the change in the potential's step between the two hollow stackings, in mV", "methods_and_checks": ["Plane-wave PAW DFT in VASP, for free-standing layers with static nuclei, each in its method's own structure. Any values in HSE06 or the RPA are instead single points on the r²SCAN+rVV10 structures. Each layer's type of structure is assumed, and it may never have been made in that form. r²SCAN+rVV10's steps are 10% off measured ones in bilayers and 20% in thicker stacks, for BN and dichalcogenides. It puts MoS₂'s above those of WS₂, MoSe₂ and WSe₂, where the one study of all four puts it lowest. Barriers, binding energies and gaps weren't checked against measurements, and the one wall's width that was is 51% too large. "], "members": [{"member": "−4% strain", "r²SCAN+rVV10": 69.2, "LDA": 94.1, "HSE06-D3(BJ)": 66.3}, {"member": "−2% strain", "r²SCAN+rVV10": 81.5, "LDA": 117.9, "HSE06-D3(BJ)": 78.0}, {"member": "−1% strain", "r²SCAN+rVV10": 91.1, "LDA": 128.7, "HSE06-D3(BJ)": 87.5}, {"member": "0% strain", "r²SCAN+rVV10": 96.3, "LDA": 139.3, "HSE06-D3(BJ)": 92.7}, {"member": "+1% strain", "r²SCAN+rVV10": 102.9, "LDA": 149.7, "HSE06-D3(BJ)": 99.0}, {"member": "+2% strain", "r²SCAN+rVV10": 109.6, "LDA": 159.1, "HSE06-D3(BJ)": 106.3}, {"member": "+4% strain", "r²SCAN+rVV10": 125.6, "LDA": 176.8, "HSE06-D3(BJ)": 122.0}], "agreement": {"all methods": {"on_each_member's_sign": {"agree": 7, "disagree": 0}, "on_each_pair's_order": {"agree": 21, "disagree": 0}}, "LDA against r²SCAN+rVV10": {"on_each_member's_sign": {"agree": 7, "disagree": 0}, "on_each_pair's_order": {"agree": 21, "disagree": 0}, "mean_difference": 41.3, "mean_absolute_difference_as_percent_of_the_mean_size": 42.8, "mean_absolute_difference_in_changes_between_members_as_percent_of_their_mean_size": 48.2}, "HSE06-D3(BJ) against r²SCAN+rVV10": {"on_each_member's_sign": {"agree": 7, "disagree": 0}, "on_each_pair's_order": {"agree": 21, "disagree": 0}, "mean_difference": -3.49, "mean_absolute_difference_as_percent_of_the_mean_size": 3.6, "mean_absolute_difference_in_changes_between_members_as_percent_of_their_mean_size": 1.6}}}, {"quantity": "the barrier to sliding out of the lower hollow, in meV per cell"}, {"quantity": "the binding energy, in meV/Å²"}, {"quantity": "the spacing in the lower hollow, in Å", "methods_and_checks": ["Plane-wave PAW DFT in VASP, for free-standing layers with static nuclei, each in its method's own structure. Any values in HSE06 or the RPA are instead single points on the r²SCAN+rVV10 structures. Each layer's type of structure is assumed, and it may never have been made in that form. r²SCAN+rVV10's steps are 10% off measured ones in bilayers and 20% in thicker stacks, for BN and dichalcogenides. It puts MoS₂'s above those of WS₂, MoSe₂ and WSe₂, where the one study of all four puts it lowest. Barriers, binding energies and gaps weren't checked against measurements, and the one wall's width that was is 51% too large. "], "members": [{"member": "−4% strain", "r²SCAN+rVV10": 3.329}, {"member": "−2% strain", "r²SCAN+rVV10": 3.302, "LDA": 3.088}, {"member": "−1% strain", "r²SCAN+rVV10": 3.27, "LDA": 3.062}, {"member": "0% strain", "r²SCAN+rVV10": 3.256, "LDA": 3.037}, {"member": "+1% strain", "r²SCAN+rVV10": 3.243, "LDA": 3.013}, {"member": "+2% strain", "r²SCAN+rVV10": 3.217, "LDA": 2.989}, {"member": "+4% strain", "r²SCAN+rVV10": 3.172, "LDA": 2.942}]}, {"quantity": "the gap in the hollow that is lower in r²SCAN+rVV10, in eV", "methods_and_checks": ["Plane-wave PAW DFT in VASP, for free-standing layers with static nuclei, each in its method's own structure. Any values in HSE06 or the RPA are instead single points on the r²SCAN+rVV10 structures. Each layer's type of structure is assumed, and it may never have been made in that form. r²SCAN+rVV10's steps are 10% off measured ones in bilayers and 20% in thicker stacks, for BN and dichalcogenides. It puts MoS₂'s above those of WS₂, MoSe₂ and WSe₂, where the one study of all four puts it lowest. Barriers, binding energies and gaps weren't checked against measurements, and the one wall's width that was is 51% too large. "], "members": [{"member": "−4% strain", "r²SCAN+rVV10": 1.346, "LDA": 1.098, "HSE06": 1.72}, {"member": "−2% strain", "r²SCAN+rVV10": 1.458, "LDA": 1.223, "HSE06": 1.833}, {"member": "−1% strain", "r²SCAN+rVV10": 1.441, "LDA": 1.182, "HSE06": 1.875}, {"member": "0% strain", "r²SCAN+rVV10": 1.352, "LDA": 1.111, "HSE06": 1.753}, {"member": "+1% strain", "r²SCAN+rVV10": 1.137, "LDA": 1.044, "HSE06": 1.52}, {"member": "+2% strain", "r²SCAN+rVV10": 0.929, "LDA": 0.893, "HSE06": 1.292}, {"member": "+4% strain", "r²SCAN+rVV10": 0.556, "LDA": 0.493, "HSE06": 0.886}], "agreement": {"margin": 0.02, "all methods": {"on_each_member's_sign": {"agree": 7, "disagree": 0}, "on_each_pair's_order": {"agree": 17, "disagree": 3}}, "LDA against r²SCAN+rVV10": {"on_each_member's_sign": {"agree": 7, "disagree": 0}, "on_each_pair's_order": {"agree": 19, "disagree": 0}, "mean_difference": -0.168, "mean_absolute_difference_as_percent_of_the_mean_size": 14.3, "mean_absolute_difference_in_changes_between_members_as_percent_of_their_mean_size": 30.1}, "HSE06 against r²SCAN+rVV10": {"on_each_member's_sign": {"agree": 7, "disagree": 0}, "on_each_pair's_order": {"agree": 19, "disagree": 0}, "mean_difference": 0.38, "mean_absolute_difference_as_percent_of_the_mean_size": 32.4, "mean_absolute_difference_in_changes_between_members_as_percent_of_their_mean_size": 10.1}}}, {"quantity": "a lone shear wall's width in the continuum model, in nm", "methods_and_checks": ["Plane-wave PAW DFT in VASP, for free-standing layers with static nuclei, each in its method's own structure. Any values in HSE06 or the RPA are instead single points on the r²SCAN+rVV10 structures. Each layer's type of structure is assumed, and it may never have been made in that form. r²SCAN+rVV10's steps are 10% off measured ones in bilayers and 20% in thicker stacks, for BN and dichalcogenides. It puts MoS₂'s above those of WS₂, MoSe₂ and WSe₂, where the one study of all four puts it lowest. Barriers, binding energies and gaps weren't checked against measurements, and the one wall's width that was is 51% too large. "], "members": [{"member": "−4% strain", "r²SCAN+rVV10": 4.85, "LDA": 4.28}, {"member": "−2% strain", "r²SCAN+rVV10": 4.43, "LDA": 3.84}, {"member": "−1% strain", "r²SCAN+rVV10": 4.26, "LDA": 3.65}, {"member": "0% strain", "r²SCAN+rVV10": 4.06, "LDA": 3.47}, {"member": "+1% strain", "LDA": 3.3}, {"member": "+2% strain", "r²SCAN+rVV10": 3.73, "LDA": 3.15}, {"member": "+4% strain", "r²SCAN+rVV10": 3.45, "LDA": 2.89}]}]}